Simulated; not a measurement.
{"step": "H2* + F* → HF* + H*", "covered_by": "F*, 8 in the cell, or 7.1 a nm²", "face": "Mo(110)", "about": "Part of a network of reactions for the thermal atomic layer deposition of Mo on itself. The slab was cut from the crystal at rev-vdW-DF2's lattice (a = 3.149 Å), and is 6.7 Å thick, with its lowest 50% of atoms held. In rev-vdW-DF2's tests of this slab with Cl, CO and an adatom, a finer k-mesh than the energies' moved an energy of adsorption by up to 0.03 eV (1.5%), a wider cell (where the site was the same) by 0.02 eV (0.8%), and more held layers by 0.02 eV (0.9%), where the percentages are of those energies' mean size. ", "method": "Plane-wave PAW DFT in our DFT code. rev-vdW-DF2 made the structures and vibrations, from starts that learned potentials proposed, and r²SCAN+rVV10, optB88-vdW and RPBE are single points on those structures. optB88-vdW is close kin to rev-vdW-DF2, so their agreement shows little. RPBE has no dispersion, so it binds large fragments too weakly, to the slab and to each other. A star marks what is adsorbed. Energies are electronic, with no zero-point energy unless they say so. PET-MAD ran with D3 dispersion. The slab is Mo64, with its lowest 32 atoms held, in a cell of 1.12 nm² by 22.5 Å, with a dipole correction. Its k-mesh is 2×2 shifted for structures and 3×3 for energies, which are extrapolated from a Gaussian smearing of 0.2 eV. Each energy had a search for lower electronic states. rev-vdW-DF2's also tested for a magnet, and the other methods have spin only where it found one. In a bond or a structure the slab's atoms are marked (s) and the layer's (l), and z is from the slab's highest atom under the layer alone. Atoms count as bonded within 1.22 times the sum of their covalent radii plus 0.1 Å, and hollows of different stacking aren't told apart. Wavenumbers are with the slab held still, so by the reduced mass the stretch of a bond to one of its atoms is too low, by up to about half where that atom is much the lighter. The layer is held still too, so the stretch of a heavy atom's bond to one of its light atoms can be several times too low. The layer's copies are spectators, and whatever the equation names is added to them. Every structure has that same count, which stay whole on the slab but are arranged anew, and its energy is taken against the layer alone, as its own search arranged it, which needn't be the lowest way. What is added can squeeze the spectators into the rest of a small cell, which can cost more than on a wide face at this coverage. Only a metal atom that is added, bare or in a complex, may bond to spectators, and not if one of its ligands is their like. Any other bond to one counts as another species, and so as another step. Whether such a layer would form, or last at a process's temperature, isn't tested here. Each reactant and product is at its lowest found, in a cell of its own with the whole layer. But H2* was sought by landing the free molecule, so a lower form may lie behind a barrier. A path may pass through such a form, and the values still count from the given one.", "the_layer_alone_in_rev-vdW-DF2": {"copies_by_their_bonds": {"F to 2 Mo": 8}}, "search": "The learned potential PET-MAD began 18 scans and 40 guesses with the bonds half made, tried tops in 32 further arrangements of the spectators, and refined the lowest. DFT tried 3 of its lowest paths, and a lower one may exist. Moves between sites, of the spectators too, are taken to be faster than the step.", "known_errors": ["Against 15 barriers of small molecules on Ru, Rh, Ir and NiAl, derived from measurements (three are those of functionals that match molecular beams, one of them RPBE), the mean absolute error was 0.41 eV (46% of the mean size) in rev-vdW-DF2, 0.50 (55%) in r²SCAN+rVV10, 0.35 (39%) in optB88-vdW and 0.16 (18%) in RPBE. On average rev-vdW-DF2 put the 7 from the gas 0.56 eV (77%) too low, the 5 splittings on the surface 0.29 eV (31%) too low and the 3 recombinations 0.28 eV (22%) too high. In rev-vdW-DF2, 29 differences between them of over 0.2 eV (0.87 on average) were 58% off, and 86% had the right sign. So rev-vdW-DF2 missed our pass mark (0.2 eV and 25%, with differences under 50% off and 85% right in sign). RPBE met it. Trends between faces are barely tested. No measured case had a halogen, a precursor or a large ligand, or was on Mo or a silicide.", "That check is of clean faces. Among spectators only two values were checked, water's binding among O on Ru and CO's barrier to burning among O on Rh (with 0.44 of a layer, against the measured 0.5), and the mean absolute error was 0.18 eV (20% of the mean size) in rev-vdW-DF2, 0.33 (37%) in r²SCAN+rVV10, 0.18 (21%) in optB88-vdW and 0.27 (30%) in RPBE. These are too few for a pass.", "A lower arrangement may exist. A fragment that is no step's reactant has seldom had such a start.", "Of 161 random states and tops on covered faces, a search twice as long from another seed found one lower by over 0.1 eV for 29 (18%), by 1.12 eV at most, and only a higher one for 25. It found one for 1 of the 2 that had none.", "In 14 random cases with no spin in the narrower cells, VASP's r²SCAN+rVV10 gave the saddles' heights over their two ends within 0.008 eV of this program's on average (1.0% of their mean size), and 0.04 eV at worst."], "outcome": "The top is a saddle that was converged on DFT's forces, with a negative curvature along its mode. DFT relaxations from its two sides gave the structures before and after it. Those could stop at 0.05 eV/Å, so either may be a shelf and no true minimum.", "top_above_the_reactants_eV": {"covered": {"rev-vdW-DF2": 0.76, "r²SCAN+rVV10": 0.86, "optB88-vdW": 0.77, "RPBE": 0.72, "range": "0.14 eV, 18% of their mean size (0.10 eV without RPBE)"}}, "top_above_the_products_eV": {"covered": {"rev-vdW-DF2": 0.43, "r²SCAN+rVV10": 0.46, "optB88-vdW": 0.39, "RPBE": 0.49, "range": "0.10 eV, 23% of their mean size (0.07 eV without RPBE)"}}, "reaction_energy_eV": {"covered": {"rev-vdW-DF2": 0.33, "r²SCAN+rVV10": 0.39, "optB88-vdW": 0.38, "RPBE": 0.24, "range": "0.15 eV, 45% of their mean size (0.06 eV without RPBE)", "signs": "agree"}, "clean": {"rev-vdW-DF2": 0.67, "r²SCAN+rVV10": 0.75, "optB88-vdW": 0.74, "RPBE": 0.51}}, "rates": {"about": "By transition-state theory, at kT/h over the highest in free energy of the top and the two sides, with no tunnelling, diffusion or count of equivalent paths. Where two fragments meet, a constant is per site, and is to be multiplied by both coverages. The adsorbate's atoms vibrate harmonically on a rigid slab, with imaginary modes and those under 50 cm⁻¹ raised to that, which understates the entropy of what is loosely bound. They leave out the layer's own vibrations and the entropy of its arrangements.", "°C": [200, 300, 400], "forward": {"rev-vdW-DF2_zero_point_change_to_the_top_eV": -0.04, "rev-vdW-DF2_prefactor_over_the_top_at_300_°C_per_s": "3.7e+12", "log10_rate_constant_per_s": {"rev-vdW-DF2": [4.9, 6.2, 7.2], "r²SCAN+rVV10": [3.9, 5.4, 6.4], "optB88-vdW": [4.8, 6.1, 7.1], "RPBE": [5.3, 6.5, 7.4], "range": [1.4, 1.1, 1.0], "range_without_RPBE": [1.0, 0.8, 0.8]}}, "backward": {"rev-vdW-DF2_zero_point_change_to_the_top_eV": -0.12, "rev-vdW-DF2_prefactor_over_the_top_at_300_°C_per_s": "8.1e+12", "log10_rate_constant_per_s": {"rev-vdW-DF2": [9.5, 10.1, 10.6], "r²SCAN+rVV10": [9.2, 9.9, 10.4], "optB88-vdW": [9.9, 10.5, 10.9], "RPBE": [8.9, 9.6, 10.2], "range": [1.0, 0.9, 0.7], "range_without_RPBE": [0.7, 0.6, 0.5]}}}, "in_rev-vdW-DF2": {"apart": {"H2*": "H to 1 Mo (×2)", "F*": "F to 2 Mo", "HF*": "F to 1 Mo", "H*": "H to 3 Mo"}, "along_the_path": {"before": {"eV_against_the_top_on_the_structures_mesh": -0.68, "parting_H1–H2_Å": 0.82, "forming_H2–F3_Å": 2.46, "bonded": "H to 1 Mo (×2); F to 1 Mo"}, "top": {"eV_against_the_top_on_the_structures_mesh": 0.0, "parting_H1–H2_Å": 1.02, "forming_H2–F3_Å": 1.18, "bonded": "H to 1 Mo; F to 1 Mo"}, "after": {"eV_against_the_top_on_the_structures_mesh": -0.19, "parting_H1–H2_Å": 1.59, "forming_H2–F3_Å": 0.96, "bonded": "H to 2 Mo; F to 1 Mo"}}, "at_the_top": {"bonds_to_the_slab_Å": {"H1–Mo(s)": [1.89], "F3–Mo(s)": [2.13]}, "own_bonds_Å": {"H2–F3": 1.18}, "bader_charge_e": -0.58, "bader_charges_e": {"H1": -0.38, "H2": 0.46, "F3": -0.67}, "work_function_eV": {"the_layer_alone": 5.54, "with_it": 5.54}, "wavenumbers_cm-1": "672i 139 190 392 601 903 1032 1464 1513", "to_the_nearest_spectators_Å": ["H1–F(l) 2.53", "F3–F(l) 2.70", "F3–F(l) 2.87"], "structure_Å": "H1 0.00 0.00 1.59; H2 -0.14 -0.97 1.89; F3 -0.22 -2.14 2.07; Mo(s) -1.11 0.09 0.06; Mo(s) 0.00 -2.62 0.00; F(l) 1.83 1.74 1.42; F(l) -2.55 -0.93 1.46; F(l) -2.43 -3.90 1.59"}}, "notes": ["The clean face's top is no saddle."], "doubts": ["Some of these results are doubtful; see the notes after them."], "notes_on_the_results": {"doubts": ["On PET-MAD 17 of 40 starts of H2* on the clean face broke up, so it may split as it lands. Its state is only the lowest that stayed whole.", "In rev-vdW-DF2 1 of 5 starts of HF* didn't stay as they were. The lowest of those bonded to a spectator, or changed or pushed off one, 0.15 eV below the given state, which may be short-lived."]}, "run_times": ["a search for a fragment's layers with the learned potential PET-MAD (90 atoms): 5,253 s on 16 vCPUs (AMD EPYC).", "anneals by molecular dynamics, and relaxations with a learned potential, and not DFT (72 atoms): 98 s on one shared H100.", "relaxations with a learned potential, and not DFT (72 atoms): 1 s on one shared H100.", "rev-vdW-DF2 relaxation of a slab in our DFT code, 5 runs (72 atoms): 40 to 230 s each on 16 vCPUs (AMD EPYC, Intel Xeon).", "rev-vdW-DF2 single point on a slab in our DFT code, with a search for lower electronic states, 3 runs (72 to 75 atoms): 21 to 308 s each on 16 vCPUs (AMD EPYC).", "a search for a fragment's poses with the learned potential PET-MAD (66 atoms): 113 s on 16 vCPUs (AMD EPYC).", "a search for a step's saddles with the learned potential PET-MAD, 2 runs (67 to 75 atoms): 1,299 to 1,321 s each on 16 vCPUs (AMD EPYC, Intel Xeon).", "a search for a fragment's poses among spectators with the learned potential PET-MAD (74 atoms): 387 s on 16 vCPUs (Intel Xeon).", "rev-vdW-DF2 search for a saddle and its ends in our DFT code, with the learned potential PET-MAD choosing the steps (75 atoms): 2,579 s on 16 vCPUs (Intel Xeon).", "r²SCAN+rVV10 single point on a slab in our DFT code, with a search for lower electronic states, 2 runs (72 to 75 atoms): 111 to 383 s each on 16 vCPUs (AMD EPYC, Intel Xeon).", "optB88-vdW single point on a slab in our DFT code, with a search for lower electronic states, 2 runs (72 to 75 atoms): 48 to 69 s each on 16 vCPUs (AMD EPYC).", "RPBE single point on a slab in our DFT code, with a search for lower electronic states, 2 runs (72 to 75 atoms): 32 to 86 s each on 16 vCPUs (AMD EPYC, Intel Xeon).", "rev-vdW-DF2 force constants of an adsorbate by finite differences in our DFT code (75 atoms): 209 s on 16 vCPUs (AMD EPYC)."]}